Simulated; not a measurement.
{"formula": "V3Ir", "space_group": "Pm-3n", "property": "Raman spectrum", "method": {"name": "harmonic modes at Γ, from force constants by perturbation theory in r²SCAN", "program": "The DFT code, with our own scripts for the modes and their symmetries", "known_error": "In our tests on 8 metals, half of 23 measured Raman lines were met within 2.1%, but three were 13 to 15% off."}, "notes": ["The lines' areas aren't calculated.", "The k-points can move a metal's low modes far: in our tests a denser mesh raised one by half in one metal, and made a large imaginary one real in another.", "The values leave out spin–orbit coupling."], "caution": "Some of these results are doubtful; see the notes after them.", "structure": {"cell": {"a": 4.756}, "sites": [["V", "6c", 0.25, 0, 0.5], ["Ir", "2a", 0, 0, 0]], "relaxed_in": "r²SCAN", "starting_structure": "a measured one from the Crystallography Open Database"}, "values": {"lines_allowed_by_symmetry": 2, "strongest_line_cm-1": null, "strongest_line_percent_of_area": null, "strongest_line_efficiency_1e-9_per_cm_per_sr": null, "total_efficiency_1e-9_per_cm_per_sr": null, "lines": [{"frequency_cm-1": 298, "symmetry": "T2g", "kinetic_energy_and_motion": "V 100%"}, {"frequency_cm-1": 338, "symmetry": "Eg", "kinetic_energy_and_motion": "V 100%"}], "optical_modes_by_where_symmetry_allows_them": {"Raman": "Eg + T2g", "infrared": "2T1u", "neither Raman nor infrared": "A2g + T1g + 2T2u"}}, "ground_state": {"method": "r²SCAN", "program": "dft", "energy_above_hull_meV_per_atom": 0, "magnetic_order": "none"}, "notes_on_the_results": {"notes": ["In r²SCAN the crystal has no gap, so any laser would be in resonance.", "A separate calculation of its harmonic spectrum, by frozen waves, found no imaginary mode at its own wavevectors.", "The remaining notes are on the crystal's structure and ground state.", "Learned potentials relaxed some other structures of this formula and put them higher, and DFT didn't calculate them, so one may still be lower."]}, "run_times": {"this_property": ["r²SCAN DFPT Γ-point phonons with their ground state (8 atoms, 864 k-points): 1.7 min on 16 vCPUs (AMD EPYC)."]}}